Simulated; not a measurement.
{"material": "amorphous Hf₇₆Ta₁₀Ti₈Nb₆ oxide", "family": "amorphous high-κ oxides", "design": {"base": "Hf", "second": "Ta", "second_percent": 10, "third": "Nb", "third_percent": 6, "fourth": "Ti", "fourth_percent": 8, "nitrogen": 0}, "nominal_atomic_percent": {"Hf": 24.68, "Nb": 1.95, "O": 67.53, "Ta": 3.25, "Ti": 2.6}, "method": "One cell of this glass, which learned potentials quenched from the melt and DFT then relaxed. One cell's values scatter about the glass's. Springs kept the hot anions from pairing. So fast a quench leaves more disorder than a real glass has, and the composition may really crystallise or unmix. VASP then calculated the cells in r²SCAN+rVV10 at one k-point, without spin. A cell counts as relaxed if no force is over 0.15 eV/Å. A learned potential proposes how the ions follow a strain or a field, and directions in which it slides are pinned. That can leave one cell's modulus a fifth too high. The moduli are Voigt's averages, an upper bound. Neighbours are counted within 1.32 times the cation's usual distance to its three nearest anions, and their means are over the cations. The mean bond length averages each kind of bond's median. The formation energy is from the elements' crystals and molecules, whose runs had their own cutoff and k-meshes, with no correction. The electrons' responses are plain r²SCAN's. The spectrum is of independent electrons on a finer mesh, with the empty bands raised by HSE06's shift. Tauc's line is fitted where α is 30,000 to 200,000 per cm, and no gap is given where it ends well below the cells' lowest transitions. The index is at 633 nm, from ε∞ in a finite field, with that spectrum's dispersion.", "check_against_measurements": {"summary": "Against measurements on dense films and bulk glasses of oxides and oxynitrides, this method's mean error, and its root-mean-square error in a change, were: density 1% low and 5% (45 cases); Young's modulus 18% low and 21% (29 cases); index 1% high and 3% (34 cases); dielectric constant κ 3% low and 37% (76 cases); Tauc gap 13% low and 23% (31 cases, and 1 with no value). Over amorphous materials of all sorts, they were 1% high and 2% for 50 bond lengths, and 1% high and 13% for 53 coordination numbers. No formation energy or thermal conductivity was compared.", "properties": {"density": {"bar": "met", "least_change_taken_as_resolved": "12%"}, "Young's modulus": {"bar": "missed, with an error in a change of 21% (23% among films), against a bar of 11% and 64% for predicting no change", "least_change_taken_as_resolved": "26%"}, "refractive index": {"bar": "missed, with an error in a change of 4.1% among films, against a bar of 3.5% and 19% for predicting no change", "least_change_taken_as_resolved": "7%"}, "dielectric constant κ": {"bar": "missed, with an error in a change of 37% (45% among films), against a bar of 15% and 90% for predicting no change", "least_change_taken_as_resolved": "57%"}, "Tauc gap": {"bar": "missed, with an error in a change of 23%, against a bar of 9% and 39% for predicting no change", "least_change_taken_as_resolved": "26%"}, "mean bond length": {"bar": "missed, with an error in a change of 2.7% among films, against a bar of 2% and 22% for predicting no change", "least_change_taken_as_resolved": "4%"}, "mean coordination number": {"bar": "missed, with an error in a change of 13% (15% among films), against a bar of 10% and 69% for predicting no change", "least_change_taken_as_resolved": "17%"}}}, "atoms_in_the_cell": {"Hf": 25, "Nb": 2, "O": 69, "Ta": 4, "Ti": 2}, "density_g_per_cm3": 8.429, "youngs_modulus_gpa": 107.905, "mean_coordination": 6.121, "mean_bond_length_angstrom": 2.067, "formation_energy_ev_per_atom": -3.539, "bulk_modulus_gpa": 90.39, "shear_modulus_gpa": 41.469, "failures": [], "structure_from_the_learned_potential": {"cubic_cell_side_angstrom": 10.922, "positions_angstrom": {"Hf": [[0.237, 3.999, 2.739], [5.628, 0.933, 2.563], [2.692, 6.285, 2.571], [10.344, 1.008, 1.395], [2.531, 0.908, 3.064], [5.692, 4.262, 6.274], [7.869, 6.513, 4.073], [7.857, 7.16, 9.613], [4.046, 7.54, 9.998], [7.979, 4.132, 1.58], [4.988, 3.939, 2.681], [3.812, 1.3, 6.177], [10.055, 6.823, 1.276], [0.22, 9.261, 3.623], [2.345, 4.119, 5.14], [5.117, 8.669, 2.07], [9.193, 8.888, 7.011], [9.188, 1.138, 9.148], [4.548, 7.211, 5.387], [0.571, 7.842, 9.219], [0.388, 0.845, 5.815], [3.054, 4.755, 8.212], [9.526, 4.097, 5.965], [4.579, 10.751, 9.878], [8.026, 9.656, 3.632]], "Nb": [[10.748, 4.293, 9.43], [1.469, 7.153, 6.097]], "O": [[9.396, 10.284, 8.391], [0.781, 5.739, 1.78], [8.496, 5.894, 0.345], [8.592, 0.599, 0.196], [0.369, 7.572, 4.704], [0.004, 5.973, 10.228], [6.79, 5.132, 2.842], [3.035, 1.136, 9.628], [0.454, 8.312, 0.319], [1.171, 10.61, 1.793], [5.756, 2.127, 6.102], [2.921, 8.234, 6.179], [9.373, 5.332, 2.699], [3.993, 2.187, 2.263], [9.544, 1.948, 5.437], [1.585, 5.277, 6.773], [6.627, 2.645, 2.458], [9.564, 3.129, 10.196], [3.981, 5.386, 9.875], [10.206, 10.104, 5.524], [3.019, 9.475, 10.454], [8.277, 8.371, 5.168], [10.876, 1.555, 7.838], [2.27, 4.243, 3.102], [9.678, 10.657, 2.842], [6.812, 8.03, 3.105], [3.28, 3.217, 6.77], [3.843, 10.231, 2.264], [0.242, 4.048, 4.728], [4.325, 5.783, 6.895], [6.309, 6.074, 5.338], [5.932, 6.712, 10.257], [6.661, 10.571, 9.285], [1.116, 9.776, 8.949], [10.028, 4.562, 7.783], [7.32, 8.266, 7.896], [7.336, 5.343, 8.634], [1.466, 10.639, 4.39], [5.148, 3.774, 8.283], [1.654, 8.192, 2.656], [7.504, 10.622, 6.598], [2.018, 2.04, 4.868], [9.567, 7.515, 8.672], [0.953, 2.109, 2.282], [4.492, 4.074, 4.624], [7.588, 3.637, 5.646], [9.495, 8.099, 2.733], [2.064, 0.524, 7.02], [3.414, 7.634, 1.04], [4.285, 7.43, 3.429], [0.276, 8.16, 7.164], [7.196, 0.549, 4.202], [5.452, 8.948, 5.766], [5.546, 0.725, 0.451], [0.144, 0.969, 10.38], [9.526, 2.834, 1.983], [4.281, 0.725, 4.332], [2.659, 6.149, 4.678], [5.443, 9.041, 0.114], [4.161, 5.305, 1.653], [4.748, 0.223, 7.657], [9.15, 5.882, 5.434], [1.571, 3.691, 9.197], [4.725, 8.771, 8.572], [2.32, 6.921, 8.827], [6.735, 10.173, 2.054], [8.071, 1.987, 7.746], [6.52, 3.825, 0.177], [8.18, 8.67, 0.017]], "Ta": [[6.015, 9.63, 7.404], [1.395, 0.636, 8.914], [7.601, 1.544, 5.929], [5.894, 4.812, 9.689]], "Ti": [[2.012, 9.126, 1.046], [7.21, 10.209, 0.092]]}}, "structure_relaxed_by_dft": {"cubic_cell_side_angstrom": 10.899, "positions_angstrom": {"Hf": [[0.245, 4.003, 2.721], [5.634, 0.928, 2.562], [2.681, 6.295, 2.569], [10.322, 0.999, 1.411], [2.528, 0.916, 3.02], [5.663, 4.245, 6.276], [7.855, 6.474, 4.065], [7.826, 7.105, 9.567], [4.022, 7.536, 9.954], [7.978, 4.107, 1.571], [5.0, 3.943, 2.634], [3.813, 1.287, 6.136], [10.023, 6.83, 1.259], [0.22, 9.22, 3.66], [2.356, 4.114, 5.111], [5.104, 8.631, 2.045], [9.181, 8.862, 6.994], [9.141, 1.118, 9.141], [4.546, 7.188, 5.373], [0.568, 7.868, 9.214], [0.409, 0.86, 5.792], [3.021, 4.707, 8.2], [9.521, 4.086, 5.967], [4.578, 10.731, 9.835], [8.002, 9.609, 3.607]], "Nb": [[10.686, 4.284, 9.441], [1.494, 7.13, 6.137]], "O": [[9.369, 10.246, 8.393], [0.777, 5.768, 1.787], [8.478, 5.857, 0.327], [8.583, 0.56, 0.219], [0.398, 7.535, 4.725], [0.013, 5.967, 10.219], [6.787, 5.101, 2.851], [3.054, 1.155, 9.618], [0.454, 8.318, 0.336], [1.167, 10.619, 1.762], [5.74, 2.126, 6.072], [2.939, 8.224, 6.191], [9.351, 5.323, 2.681], [4.007, 2.182, 2.243], [9.52, 1.936, 5.407], [1.573, 5.227, 6.761], [6.656, 2.618, 2.48], [9.454, 3.151, 10.204], [3.927, 5.389, 9.856], [10.235, 10.076, 5.553], [3.014, 9.445, 10.404], [8.275, 8.344, 5.147], [10.82, 1.567, 7.809], [2.271, 4.254, 3.076], [9.666, 10.633, 2.868], [6.797, 7.971, 3.089], [3.303, 3.206, 6.732], [3.808, 10.197, 2.209], [0.248, 4.021, 4.713], [4.286, 5.756, 6.88], [6.299, 6.057, 5.348], [5.896, 6.706, 10.22], [6.673, 10.54, 9.254], [1.092, 9.814, 8.941], [9.989, 4.58, 7.794], [7.305, 8.227, 7.869], [7.286, 5.293, 8.646], [1.464, 10.636, 4.353], [5.098, 3.754, 8.289], [1.661, 8.199, 2.659], [7.526, 10.587, 6.563], [2.055, 2.036, 4.835], [9.552, 7.501, 8.676], [0.971, 2.125, 2.255], [4.5, 4.08, 4.586], [7.576, 3.633, 5.649], [9.477, 8.091, 2.738], [2.062, 0.564, 7.008], [3.404, 7.628, 1.028], [4.259, 7.448, 3.425], [0.279, 8.154, 7.161], [7.169, 0.526, 4.191], [5.467, 8.93, 5.723], [5.565, 0.704, 0.436], [0.124, 1.025, 10.363], [9.516, 2.816, 2.004], [4.286, 0.698, 4.293], [2.668, 6.141, 4.681], [5.429, 9.017, 0.084], [4.171, 5.345, 1.649], [4.756, 0.225, 7.627], [9.157, 5.866, 5.431], [1.525, 3.637, 9.169], [4.722, 8.749, 8.527], [2.288, 6.918, 8.766], [6.699, 10.12, 2.056], [8.034, 1.962, 7.727], [6.391, 3.838, 0.285], [8.156, 8.603, 0.026]], "Ta": [[6.024, 9.608, 7.365], [1.389, 0.7, 8.906], [7.595, 1.546, 5.896], [5.821, 4.792, 9.713]], "Ti": [[2.033, 9.139, 1.057], [7.193, 10.153, 0.088]]}}, "run_times": ["melt and quench on the learned potential PET-MAD-S 1.6 (with VASP's single points, to correct its pressure), 6 runs (98 to 102 atoms): 4,747 to 10,712 s each on 4 vCPUs (AMD EPYC, Intel Xeon).", "r²SCAN+rVV10 relaxation in VASP, 6 runs (98 to 102 atoms): 301 to 1,433 s each on 16 vCPUs (AMD EPYC, Intel Xeon).", "r²SCAN response to a field in VASP, 4 runs (98 to 102 atoms): 1,300 to 3,506 s each on 16 vCPUs (AMD EPYC, Intel Xeon).", "r²SCAN+rVV10 force constants in VASP, 4 runs (98 to 102 atoms): 823 to 995 s each on 16 vCPUs (Intel Xeon).", "r²SCAN+rVV10 elastic constants in VASP, 6 runs (98 to 102 atoms): 1,390 to 3,263 s each on 16 vCPUs (AMD EPYC, Intel Xeon).", "HSE06 levels in VASP, 4 runs (98 to 102 atoms): 156 to 314 s each on 16 vCPUs (Intel Xeon).", "r²SCAN optical spectrum in VASP, 4 runs (98 to 102 atoms): 673 to 808 s each on 16 vCPUs (AMD EPYC, Intel Xeon)."]}